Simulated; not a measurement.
{"formula": "KMgZnBr5", "space_group": "C2/c", "property": "Bader charges", "method": {"name": "r²SCAN+rVV10, with Bader's analysis of the density", "program": "our DFT code", "known_error": "In our tests on over 100 crystals, our DFT code's and VASP's mean charges of an element differed by 0.01 e in the median, and by about 0.3 e at most, in perchlorates, where our DFT code's match a calculation with all the electrons."}, "notes": ["Sites are numbered by element in the order of the structure's list, and are given only where an element's atoms differ by 0.05 e or more.", "A Bader charge is not an oxidation state: in a salt it's usually smaller, and in an alloy it also counts how the atoms share the space.", "Our own script averages the atoms' charges, and gives any maximum of the density on a bond between two like atoms of a non-metal or metalloid to those atoms.", "The remaining notes are on the crystal's structure and ground state.", "The gap of a halide in r²SCAN+rVV10 is typically 25 to 35% too narrow, by our tests."], "values": {"mean_charges_e": {"K": 0.86, "Mg": 1.72, "Zn": 1.04, "Br": -0.72}, "charges_of_unlike_sites_e": {"Br1": -0.84, "Br2": -0.69, "Br3": -0.69}, "mean_basin_volumes_Å3": {"K": 22.1, "Mg": 6.0, "Zn": 13.7, "Br": 38.9}}, "structure": {"cell": {"a": 8.996, "b": 11.885, "c": 9.555, "beta": 112.12}, "sites": [["K", "4e", 0, 0.3493, 0.25], ["Mg", "4a", 0, 0, 0], ["Zn", "4e", 0, 0.6857, 0.25], ["Br", "4e", 0, 0.0779, 0.25], ["Br", "8f", 0.1213, 0.2041, 0.6115], ["Br", "8f", 0.1885, 0.4296, 0.9468]], "relaxed_in": "r²SCAN+rVV10", "starting_structure": "a calculated one from the Alexandria database"}, "ground_state": {"method": "r²SCAN+rVV10", "program": "our DFT code", "energy_above_hull_meV_per_atom": 26, "magnetic_order": "none"}, "run_times": {"this_property": ["Our DFT code, r²SCAN+rVV10 single point with Bader charges (16 atoms, 96 k-points): 17 s on 16 vCPUs (Intel Xeon)."]}}